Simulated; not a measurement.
{"formula": "AlN", "space_group": "Fm-3m", "property": "point defect", "of": {"defect": "Ni on Al's site"}, "method": {"name": "r²SCAN supercell at one k-point, searched from several starting structures in PBEsol, relaxed in VASP, given its energies by single points in our DFT code, corrected for its size, and set against HSE06's band edges", "program": "VASP 6.6.1 for the supercells' structures, with our DFT code for their energies, our DFT code for the band edges and the permittivity, and pydefect 0.10.1 for the correction", "known_error": "Twenty-nine levels of Ti to Cu, nearly all in tetrahedral semiconductors, were 0.2 eV from measured ones on average, but both in gaps of over 3.5 eV were 0.8 too high; formation energies were 0.5 eV off for Schottky and Frenkel pairs, nearly all in halides, and a like calculation of neutral oxygen vacancies was 0.8 eV off. All those tests but the oxygen vacancies' had VASP's energies for the supercells, and not our DFT code's. The cells weren't relaxed again in our DFT code, which would usually change the energies only slightly. A capture's relaxation and emission peak are more sensitive to that."}, "notes": ["Aligned by the mean electrostatic potential, HSE06's valence-band top lies 0.67 eV below r²SCAN's, and its conduction-band bottom 0.14 eV below r²SCAN's, whose gap is 5.53 eV with the supercell's settings. Unless it is said below, a deep level stays put while those edges move, so its depth changes by that edge's shift.", "Where Ni has a partly filled d or f shell, its levels are less sure, since r²SCAN misplaces such a shell.", "The remaining notes are on the crystal's structure and ground state.", "A real form can lie above another if it is made at high pressure or temperature. DFT can also misrank two forms, as r²SCAN puts rutile above anatase, and hcp Co above bcc.", "The gap in r²SCAN is typically 20 to 30% too narrow, by our tests."], "caution": "Some of these results are doubtful; see the notes after them.", "structure": {"cell": {"a": 4.038}, "sites": [["Al", "4a", 0, 0, 0], ["N", "4b", 0.5, 0.5, 0.5]], "relaxed_in": "r²SCAN", "starting_structure": "a calculated one from the Materials Project"}, "values": {"host_band_gap_eV": 6.06, "stable_charges": [1, 0, -1, -2, -3], "transition_levels": [{"charges": "+1/0", "above_valence_band_eV": 1.36, "below_conduction_band_eV": 4.7}, {"charges": "0/-1", "above_valence_band_eV": 1.58, "below_conduction_band_eV": 4.47}, {"charges": "-1/-2", "above_valence_band_eV": 4.66, "below_conduction_band_eV": 1.4}, {"charges": "-2/-3", "above_valence_band_eV": 5.6, "below_conduction_band_eV": 0.46}], "formation_energy_with_fermi_level_at_valence_band_top_eV": {"+1": 0.92, "0": 2.27, "-1": 3.86, "-2": 8.51, "-3": 14.12}, "formation_energy_with_fermi_level_in_mid_gap_eV": 0.83, "growth_for_these_energies": {"favours_the_defect": "most", "chemical_potentials_from_elements_at_0_K_eV": {"Ni": 0.0, "Al": -1.89}, "in_equilibrium_with": ["N₂ gas at 1000 K and 1 bar", "elemental Ni"]}, "unpaired_electrons": {"+1": 0, "0": 1, "-1": 2, "-2": 1, "-3": 0}, "capture_of_a_carrier": {"charge_before": 0, "captures": "electron", "zero_phonon_line_eV": 4.47, "relaxation_energy_eV": 0.8, "mean_phonon_energy_meV": 90, "huang_rhys_factor": null, "classical_barrier_to_nonradiative_capture_eV": null, "emission_peak_if_radiative_eV": 3.67, "emission_width_at_300_K_eV": 0.65}}, "ground_state": {"method": "r²SCAN", "program": "our DFT code", "energy_above_hull_meV_per_atom": 169, "magnetic_order": "none"}, "notes_on_the_results": {"notes": ["Charges from +1 to −3 were calculated, in a supercell of 78 atoms whose images lie 9.5 Å apart. There, at one mean-value k-point, away from Γ, VASP relaxed 21 defect structures with PBEsol, and then, with r²SCAN, the best at each charge that the defect held. A relaxation stops, often at its first step in the second functional, once it is predicted to gain under 4 meV more in the first or 8 meV in the second, and that gain is counted. One that runs out of steps may have up to 50 meV left. The size correction (after Kumagai and Oba) uses a static permittivity of 17.9.", "The formation energies and levels are from single points in our DFT code with r²SCAN, at the same k-point, on the structures that VASP relaxed: the perfect cell's and the defect's at charges of +1, 0, −1, −2 and −3. The elements' energies are our DFT code's too, as the chemical potentials are. The structures, the spins, the orbitals that decide which states count and the relaxation that follows a capture are VASP's. So are r²SCAN's own gap and band edges above.", "At a charge of −1, with two unpaired electrons and 79% of the atoms' spin on one Ni, it has 6 N at 2.10 Å, where Al had 6 N at 2.02 Å. At a charge of −2, with one unpaired electron and 88% of the atoms' spin on one Ni, it has 6 N at 2.10 to 2.18 Å, where Al had 6 N at 2.02 Å. At a charge of 0, with one unpaired electron and 72% of the atoms' spin on one Ni, it has 6 N at 1.98 to 2.08 Å, where Al had 6 N at 2.02 Å. At a charge of +1, it has 6 N at 1.99 Å, where Al had 6 N at 2.02 Å. At a charge of −3, it has 4 N at 1.91 to 2.30 Å and 1 Al at 2.22 Å, where Al had 6 N at 2.02 Å (of which 2 N are now 2.63 Å away), and lies 0.6 Å off the site.", "At a charge of 0 the defect can capture an electron from the conduction-band bottom, which frees 4.47 eV. The atoms then move, by 0.8 amu^½ Å in mass-weighted distance, and give 0.80 eV to phonons, so the emission peaks at 3.67 eV. Of that relaxation, 0.33 eV is the correction for the cell's size, mostly for the ions' polarisation beyond it. The motion and its forces are only those within the cell. By the forces that set off that motion, the phonons' mean energy is 90 meV. That makes the band 0.63 eV wide at half its height in the cold, and 0.65 eV at 300 K. The classical barrier to capture and the Huang–Rhys factor are too sensitive to the small forces that were left on the initial structure to be given. Any error in HSE06's gap passes into these energies. Stiff modes rule the phonons' mean energy, so a Huang–Rhys factor made from it would be a lower bound. This isn't the light of a transition within Ni's own d or f shells, which wasn't calculated. In our tests in GaN, this method's emission peaks were 0.15 to 0.9 eV too low.", "N₂ is taken as no richer than at 1000 K and 1 bar, and all else is at 0 K. With the Fermi level less than 2.20 eV below the conduction-band bottom its energy is below zero, so it would form until it had pushed the Fermi level back.", "The charge 0 is stable by only 0.11 eV, which is within this method's error, so it may not be stable at all. Only the nearest neighbours are listed, so longer bonds may be left out. HSE06 often makes so wide a gap too narrow, by a few tenths of an eV or, in the widest, by over 2 eV, so levels may lie further from one edge or both than is given, and one just inside the true gap may be missed. The edges' error also passes into the formation energies of charged states, and of those with a shallow or localised carrier.", "The remaining notes are on the crystal's structure and ground state.", "The crystal lies 169 meV per atom above another structure of this formula, a measured one (COD 9008860) in space group P6_3mc."]}, "run_times": {"this_property": ["Our DFT code, r²SCAN single point, 7 runs: from 4 s (2 atoms, 8×8×8 k-mesh) to 39 s (78 atoms, 1 k-point, spin-polarised, charged cell) on 4 vCPUs (Intel Xeon), summing to 2.7 min.", "Our DFT code, HSE06 single point with band energies (2 atoms, 7×7×7 k-mesh, bands at 1 k-point): 4 s on 16 vCPUs (AMD EPYC).", "Our DFT code, r²SCAN single point with band energies (2 atoms, 10×10×10 k-mesh, bands at 4 k-points): 2 s on 4 vCPUs (AMD EPYC).", "Our DFT code, r²SCAN DFPT Γ-point phonons, permittivity and Born charges with their ground state (2 atoms, 8×8×8 k-mesh, further k-points of its own for the field's response): 5 s on 4 vCPUs (AMD EPYC).", "pydefect, finite-size charge corrections, 24 runs: 2 to 3 s each on 4 vCPUs (AMD EPYC), summing to 63 s.", "Its runs, timed or not, include those on the perfect crystal, and any on an element, but not those behind its hull of competing phases."]}}